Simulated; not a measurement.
{"formula": "AsTe2", "space_group": "Pnma", "property": "Bader charges", "method": {"name": "r²SCAN+rVV10, with Bader's analysis of the density", "program": "our DFT code", "known_error": "In our tests on over 100 crystals, our DFT code's and VASP's mean charges of an element differed by 0.01 e in the median, and by about 0.3 e at most, in perchlorates, where our DFT code's match a calculation with all the electrons."}, "notes": ["Sites are numbered by element in the order of the structure's list, and are given only where an element's atoms differ by 0.05 e or more.", "A Bader charge is not an oxidation state: in a salt it's usually smaller, and in an alloy it also counts how the atoms share the space.", "Our own script averages the atoms' charges, and gives any maximum of the density on a bond between two like atoms of a non-metal or metalloid to those atoms.", "Electrons between the atoms, as in an electride, count as an atom's unless the density has a maximum there.", "The values leave out spin–orbit coupling."], "structure": {"cell": {"a": 8.351, "b": 4.165, "c": 10.046}, "sites": [["As", "4c", 0.1619, 0.25, 0.0888], ["Te", "4c", 0.0625, 0.25, 0.8439], ["Te", "4c", 0.127, 0.25, 0.462]], "relaxed_in": "r²SCAN+rVV10", "starting_structure": "a calculated one from the Alexandria database"}, "values": {"mean_charges_e": {"As": 0.09, "Te": -0.05}, "charges_of_unlike_sites_e": {"Te1": 0.0, "Te2": -0.09}, "mean_basin_volumes_Å3": {"As": 22.6, "Te": 32.4}}, "ground_state": {"method": "r²SCAN+rVV10", "program": "our DFT code", "energy_above_hull_meV_per_atom": 95, "magnetic_order": "none"}, "notes_on_the_results": {"notes": ["The remaining notes are on the crystal's structure and ground state.", "Another structure of this formula, one built by analogy with a form of AsS₂, in space group P2_1, whose strongest bonds, judged by their lengths, form chains, lies 47 meV per atom below the crystal."]}, "run_times": {"this_property": ["Our DFT code, r²SCAN+rVV10 single point with Bader charges (12 atoms, 280 k-points): 14 s on 16 vCPUs (AMD EPYC)."]}}